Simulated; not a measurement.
{"formula": "Ba2AlTe3O12", "space_group": "R-3m", "property": "relaxed structure and formation energy", "method": {"name": "r²SCAN", "program": "our DFT code", "known_error": "On oxides and halides in our tests, it missed measured formation enthalpies by 0.07 eV per atom and volumes by 1% on average. Its competing phases and elements may have used any of our builds. Put on one zero, their energies agreed within 0.13 meV per atom in nine of ten, but about one magnetic run in fifty ended in another state."}, "notes": ["A learned potential took the relaxation's first steps, and DFT finished it. No distortion of lower symmetry was looked for, except any that an order of spins or orbitals brings, so the crystal may be unstable against one.", "The values with spin–orbit coupling rest on a further run, with no atom moved. All the others leave it out. In our tests on six compounds, our DFT code and VASP differed by 0.01 eV per atom on average in the coupling's effect on the formation energy.", "The hull is built from a list of measured and predicted phases of these elements, in the same method. Most of those were relaxed by a learned potential and then loosely by DFT, which in a few left the potential's cell as it was.", "The states at the Fermi level are averaged over about 0.1 eV.", "A label such as O1 counts that element's sites, in the structure's order.", "The formation energy is relative to bcc Ba, fcc Al, trigonal Te and O₂ molecules.", "Our list of phases has no other structure of this formula, so none was compared."], "caution": "Some of these results are doubtful; see the notes after them.", "structure": {"cell": {"a": 7.29, "c": 16.944}, "sites": [["Ba", "6c", 0, 0, 0.349], ["Al", "3a", 0, 0, 0], ["Te", "9d", 0.5, 0, 0.5], ["O", "18h", 0.1275, 0.8725, 0.9413], ["O", "18h", 0.1297, 0.8703, 0.1996]], "relaxed_in": "r²SCAN", "before_relaxation": {"source": "a calculated one from the Alexandria database", "space_group": "R-3m", "cell": {"a": 7.381, "c": 17.099}, "sites": [["Ba", "6c", 0, 0, 0.3476], ["Al", "3a", 0, 0, 0], ["Te", "9d", 0.5, 0, 0.5], ["O", "18h", 0.1275, 0.8725, 0.9418], ["O", "18h", 0.13, 0.87, 0.201]]}}, "values": {"formation_energy_eV_per_atom": -1.878, "energy_above_hull_meV_per_atom": 111, "cohesive_energy_eV_per_atom": 4.58, "band_gap_eV": 0.0, "states_at_fermi_level_per_eV_per_atom": 0.12, "unenhanced_sommerfeld_coefficient_mJ_per_K2_per_mol_of_atoms": 0.28, "density_g_per_cm3": 5.6, "volume_Å3_per_atom": 14.44, "magnetic_order": "none", "formation_energy_with_spin_orbit_eV_per_atom": -1.866, "band_gap_with_spin_orbit_eV": 0.0, "states_at_fermi_level_with_spin_orbit_per_eV_per_atom": 0.12, "dimensions_of_bonding": 3, "is_polar": false, "nearest_neighbours_Å": {"Al–O": 1.89, "Te–O": 1.89, "Ba–O": 2.89}, "neighbours": {"Ba": "9 O (3 at 2.89, 3 at 3.01 and 3 at 3.26 Å) [6 more O at 3.75 Å]", "Al": "6 O at 1.89 Å [AlO₆ octahedron, angles 85 to 95°]", "Te": "6 O (2 at 1.89 and 4 at 1.99 Å) [TeO₆ octahedron, angles 84 to 96°]", "O1": "1 Al at 1.89 Å, 1 Te at 1.89 Å (Al–O–Te 137°) and 1 Ba at 2.89 Å", "O2": "2 Te at 1.99 Å (132° apart) and 2 Ba at 3.01 and 3.26 Å"}, "lowest_mixture_of_other_formulas": [{"formula": "BaTeO4", "space_group": "Pbcn", "share_of_atoms": 0.5, "formation_energy_eV_per_atom": -1.948, "structure_is_from": "the Materials Project"}, {"formula": "Al2TeO6", "space_group": "P4_2/mnm", "share_of_atoms": 0.25, "formation_energy_eV_per_atom": -2.38, "structure_is_by_analogy": true}, {"formula": "BaTe2O6", "space_group": "Cmcm", "share_of_atoms": 0.25, "formation_energy_eV_per_atom": -1.68, "structure_is_from": "the Materials Project"}], "energy_above_that_mixture_meV_per_atom": 111}, "notes_on_the_results": {"notes": ["Through its 9 O, Ba shares faces with 3 Te, edges with 3 Ba, and corners with 3 Al and 6 Te. Through its 6 O, Al shares corners with 6 Ba and 6 Te. Through its 6 O, Te shares faces with 2 Ba, and corners with 4 Ba, 2 Al and 4 Te (Te–O–Te 132°).", "No moments survive from a start with parallel spins.", "Its Fermi level lies about 1.4 eV above a gap of about 1.7 eV, with 1 electron between them for every 18 atoms.", "By the formula's charges, its Te has a partly filled s shell, so in the real crystal those ions may split into two valences and open a gap. In our tests BaBiO₃, SrBiO₃ and BiO₂ were metals with one Bi site, but had gaps in lower forms with two."]}, "run_times": {"relaxation_and_ground_state": ["The learned potential PET-MAD, first guess at the structure, which DFT may not use (18 atoms): 17 s on 4 vCPUs (AMD EPYC).", "Our DFT code, r²SCAN single point, 3 runs (18 atoms): from 9 s (4×4×4 k-mesh, light settings) to 17 s (50 k-points, spin-polarised) on 4 vCPUs (AMD EPYC), summing to 42 s.", "Our DFT code, r²SCAN single point (18 atoms, 7×7×7 k-mesh): 5 s on 16 vCPUs (AMD EPYC).", "Our DFT code, r²SCAN relaxation (18 atoms, 175 k-points, 6 steps): 12 s on 16 vCPUs (AMD EPYC).", "Our DFT code, r²SCAN single point with band energies (18 atoms, 6×6×6 k-mesh, bands at 111 k-points): 17 s on 16 vCPUs (AMD EPYC).", "Our DFT code, r²SCAN single point with density of states (18 atoms, 4×4×4 k-mesh, 8×8×8 k-mesh for the density of states): 13 s on 16 vCPUs (AMD EPYC).", "Our DFT code, r²SCAN+SOC single point with density of states (18 atoms, 4×4×4 k-mesh, 8×8×8 k-mesh for the density of states): 29 s on 16 vCPUs (AMD EPYC).", "Together these used 24 vCPU-minutes."]}}